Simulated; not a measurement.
{"formula": "ZrCu3", "space_group": "Pmmn", "property": "optical response and colour of a metal", "method": {"name": "r²SCAN", "program": "dft", "known_error": "In our tests on 21 metals, its reflectance near 633 nm missed the measured one by 4 percentage points in the median, but by 19 to 28 in copper, TiN and AuAl₂, and in an earlier test by 38 in VN."}, "notes": ["The spectrum is that of independent particles, without local fields or spin–orbit coupling. The free electrons' damping isn't calculated, but taken as 0.1 eV. The transitions between bands are smeared by 0.1 eV, and their lifetimes, which would smooth peaks and dips, are left out.", "A reflectance is a flat surface's at normal incidence, and the colour is that of its mirror reflection in daylight. They and ε are means over polarisations. The film is free-standing and has that mean ε, and the sunlight is AM1.5G. The sphere is far smaller than the wavelength, and a value for a range is a mean over photon energy. The dip is the lowest clear local minimum from 390 to 750 nm, and its place is only rough.", "r²SCAN puts the filled d bands of Cu too high, so any transitions from them begin too low, in a true metal by some tenths of an eV.", "The lowest plasmon is taken as the first energy at which ε₁ rises through zero with an ε₂ under 2, or under 5 if that zero is sharp. The strongest peak of energy loss can lie far higher. Over 8 eV ε₁ often grazes zero, so the plasmon can be many eV wide, and another zero could have counted. Its energy hasn't been tested against measurement."], "caution": "The crystal's structure or ground state is in some doubt; see the notes after the results.", "structure": {"origin_choice": 2, "cell": {"a": 4.432, "b": 5.701, "c": 4.493}, "sites": [["Zr", "2a", 0.25, 0.25, 0.1586], ["Cu", "2b", 0.25, 0.75, 0.1974], ["Cu", "4e", 0.25, 0.5108, 0.6626]], "relaxed_in": "r²SCAN", "starting_structure": "a calculated one from the Alexandria database"}, "values": {"unscreened_plasma_energy_of_free_electrons_eV": 4.17, "least_unscreened_plasma_energy_over_polarisations_eV": 3.45, "polarisation_of_plasmon_and_onset": "along b", "lowest_plasmon_eV": 14.19, "interband_onset_eV": null, "reflectance_percent": {"450 nm": 52, "550 nm": 48, "633 nm": 52, "650 nm": 52}, "permittivity_at_633_nm": {"ε1": 3.4, "ε2": 17}, "dip_in_reflectance": {"wavelength_nm": 530, "reflectance_percent": 48}, "interband_ε2": {"0.5 eV": 52, "0.75 eV": 36, "1 eV": 27, "1.25 eV": 22, "1.5 eV": 17, "2 eV": 17, "3 eV": 12, "5 eV": 11}, "colour_CIELAB": {"L*": 76, "a*": 3, "b*": -2, "C*": 3}, "sunlight_absorbed_by_an_opaque_piece_percent": 44, "daylight_through_a_10_nm_film_percent": 26, "width_of_hyperbolic_range_eV": 0.0, "absorption_of_a_small_sphere_in_water_um2_per_um3": {"400 to 700 nm": 16, "700 to 1350 nm": 5.6}, "mean_interband_ε2_from_800_to_2500_nm": 29}, "ground_state": {"method": "r²SCAN", "program": "dft", "energy_above_hull_meV_per_atom": 45, "magnetic_order": "none"}, "notes_on_the_results": {"notes": ["The free electrons' plasma energy is 4.17 eV (3.4 along a, 4.9 along b and 4.0 along c). The plasmon is given for light polarised along b, where the crystal conducts best. That polarisation's ε₁ first rises through zero at 2.28 eV, but with an ε₂ of 9.0 that is too damped to count as a plasmon. The lowest zero that is sharp, or has little loss, is the plasmon at 14.19 eV.", "Up to 8 eV, the mean ε₂ of the transitions between bands has a local peak of 12 at 4.8 eV. For light polarised along b, the ε₂ of the transitions between bands is already over 1 at 0.3 eV, the lowest energy that is looked at, so no onset is given. A clear window, in which it stays under 1 just above the plasmon, is looked for only where the plasmon lies under 5 eV.", "At 633 nm, by axis, ε is 7.5 + 16i along a, −5.5 + 10i along b and 8.3 + 25i along c. Depending on the polarisation, it reflects 45% along a, 57% along b and 53% along c, a contrast of 12 points.", "The absorption of a small sphere of it in water has no strong, clear peak between 0.5 and 5 eV, but rises to 44 μm² per μm³ by 5 eV. The sphere's plasmon needs ε₁ near −3.5 and a small ε₂.", "From 0.81 eV to 2.28 eV, ε₁ is negative for one polarisation and positive for another, and that is the widest of several such stretches. But to count as hyperbolic it has to be larger in size than ε₂ in both, and no such range is 0.05 eV wide. Within that stretch it comes nearest at 1.56 eV, where ε is 2.1 + 16i along a, −13 + 15i along b and 11 + 21i along c.", "The remaining notes are on the crystal's structure and ground state.", "Learned potentials relaxed some other structures of this formula and put them higher, and DFT didn't calculate them, so one may still be lower."]}, "run_times": {"this_property": ["r²SCAN single point with independent-particle optics (8 atoms, 490 k-points, 245-point k-mesh for the optics, 116 bands, k·p interpolation between the k-points): 73 s on 4 vCPUs (AMD EPYC)."]}}